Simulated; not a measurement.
{"formula": "LaNi4Si", "space_group": "Cmmm", "property": "optical response and colour of a metal", "method": {"name": "r²SCAN", "program": "dft", "known_error": "In our tests on 21 metals, its reflectance near 633 nm missed the measured one by 4 percentage points in the median, but by 19 to 28 in copper, TiN and AuAl₂, and in an earlier test by 38 in VN."}, "notes": ["The spectrum is that of independent particles, without local fields or spin–orbit coupling. The free electrons' damping isn't calculated, but taken as 0.1 eV. The transitions between bands are smeared by 0.1 eV, and their lifetimes, which would smooth peaks and dips, are left out.", "A reflectance is a flat surface's at normal incidence, and the colour is that of its mirror reflection in daylight. They and ε are means over polarisations. The film is free-standing and has that mean ε, and the sunlight is AM1.5G. The sphere is far smaller than the wavelength, and a value for a range is a mean over photon energy.", "r²SCAN misplaces the f levels of La, so the transitions from or to them are unreliable.", "The lowest plasmon is taken as the first energy at which ε₁ rises through zero with an ε₂ under 2, or under 5 if that zero is sharp. The strongest peak of energy loss can lie far higher. Over 8 eV ε₁ often grazes zero, so the plasmon can be many eV wide, and another zero could have counted. Its energy hasn't been tested against measurement."], "structure": {"cell": {"a": 5.214, "b": 8.218, "c": 3.957}, "sites": [["La", "2a", 0, 0, 0], ["Ni", "4f", 0.25, 0.25, 0.5], ["Ni", "4i", 0, 0.342, 0], ["Si", "2c", 0.5, 0, 0.5]], "relaxed_in": "r²SCAN", "starting_structure": "a calculated one from the Materials Project"}, "values": {"unscreened_plasma_energy_of_free_electrons_eV": 3.89, "least_unscreened_plasma_energy_over_polarisations_eV": 3.29, "polarisation_of_plasmon_and_onset": "along b", "lowest_plasmon_eV": 15.04, "interband_onset_eV": null, "reflectance_percent": {"450 nm": 51, "550 nm": 58, "633 nm": 60, "650 nm": 62}, "permittivity_at_633_nm": {"ε1": -6.5, "ε2": 17}, "interband_ε2": {"0.5 eV": 91, "0.75 eV": 63, "1 eV": 49, "1.25 eV": 38, "1.5 eV": 28, "2 eV": 17, "3 eV": 11, "5 eV": 7.2}, "plasmonic_quality_−ε1/ε2_at_633_nm": 0.38, "colour_CIELAB": {"L*": 80, "a*": 0, "b*": 6, "C*": 6}, "sunlight_absorbed_by_an_opaque_piece_percent": 36, "daylight_through_a_10_nm_film_percent": 27, "width_of_hyperbolic_range_eV": 0.0, "absorption_of_a_small_sphere_in_water_um2_per_um3": {"400 to 700 nm": 20, "700 to 1350 nm": 4.2}, "mean_interband_ε2_from_800_to_2500_nm": 51}, "ground_state": {"method": "r²SCAN", "program": "dft", "energy_above_hull_meV_per_atom": 0, "magnetic_order": "none"}, "notes_on_the_results": {"notes": ["The free electrons' plasma energy is 3.89 eV (3.3 along a, 4.5 along b and 3.8 along c). The plasmon is given for light polarised along b, where the crystal conducts best. With the transitions between bands, the lowest plasmon lies at 15.04 eV, where that polarisation's ε₁ rises through zero and ε₂, with the free electrons' part, is 1.1.", "For light polarised along b, the ε₂ of the transitions between bands is already over 1 at 0.3 eV, the lowest energy that is looked at, so no onset is given. A clear window, in which it stays under 1 just above the plasmon, is looked for only where the plasmon lies under 5 eV.", "At 633 nm, depending on the polarisation, it reflects 61% along a, 58% along b and 62% along c, a contrast of 4 points.", "The absorption of a small sphere of it in water has no strong, clear peak between 0.5 and 5 eV, but rises to 65 μm² per μm³ by 5 eV. The sphere's plasmon needs ε₁ near −3.5 and a small ε₂.", "From 3.76 eV to 6.02 eV, ε₁ is negative for one polarisation and positive for another, and that is the widest of several such stretches. But to count as hyperbolic it has to be larger in size than ε₂ in both, and no such range is 0.05 eV wide. Within that stretch it comes nearest at 5.56 eV, where ε is 1.1 + 6.3i along a, −1.2 + 6.3i along b and −0.62 + 5.6i along c."]}, "run_times": {"this_property": ["r²SCAN single point with independent-particle optics (6 atoms, 756 k-points, 59 empty bands): 5.0 min on 4 vCPUs (AMD EPYC)."]}}